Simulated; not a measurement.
{"formula": "IrGa3", "space_group": "P4_2/mnm", "property": "surface energy and band edges", "of": {"face": "(1 1 1)", "termination": "Ga, with half a plane of Ga at 0.13 Å and 2 Ga at 1.11 Å beneath it as cut"}, "method": {"name": "r²SCAN on a slab, with HSE06 for the band edges that are marked so", "program": "dft", "known_error": "In our tests on ten faces, ionisation energies were on average 0.4 eV off in HSE06 and 0.8 in r²SCAN, and up to 1.1 and 1.7 too low (MgO), and seven faces' affinities 0.3 and 0.4 eV off on average, and up to 0.9 and 1.2; the surface energy is untested."}, "notes": ["The band edges given are the crystal's own.", "The surface stress is rough: in our test on one face of a metal, it went from 0.8 to 1.9 N/m with the mesh and the thickness.", "The cut isn't flat, but goes round some atoms.", "The cut breaks 21.5 Ga–Ga (2.99 to 3.05 Å), 10.8 Ir–Ga (2.45 to 2.59 Å) and 1.3 Ir–Ir (2.96 Å) bonds per nm², for the two new faces together.", "The slab is bare and stoichiometric. A learned potential (PET-OMat) chose its cut and starting positions, from which r²SCAN relaxed it, with its middle held. A reconstruction may have been missed.", "The remaining notes are on the crystal's structure and ground state.", "In an intermetallic compound, boride, carbide or silicide of a transition metal, the gap in r²SCAN can be too wide as well as too narrow.", "With spin–orbit coupling a gap in r²SCAN is usually too narrow, so it needn't be nearer the real one than the gap without."], "caution": "Some of these results are doubtful; see the notes after them.", "values": {"surface_energy_J_per_m2": 0.85, "ionisation_energy_eV": 4.48, "electron_affinity_eV": 4.3, "ionisation_energy_hse06_eV": 4.43, "electron_affinity_hse06_eV": 4.26, "work_function_eV": 4.43, "gap_at_face_eV": 0.0, "tensile_surface_stress_averaged_over_directions_N_per_m": 2.3, "outer_atoms_move_out_from_slab_middle_A": {"Ga": 0.07}}, "structure": {"cell": {"a": 6.519, "c": 6.61}, "sites": [["Ir", "4f", 0.1603, 0.1603, 0], ["Ga", "4c", 0, 0.5, 0], ["Ga", "8j", 0.3623, 0.3623, 0.2414]], "relaxed_in": "r²SCAN", "starting_structure": "a calculated one from the Materials Project", "slab": {"atoms": 80, "thickness_A": 18.9, "surface_cell": {"a": 9.22, "b": 9.28, "gamma": 60.2}}}, "ground_state": {"method": "r²SCAN", "program": "dft", "energy_above_hull_meV_per_atom": 31, "magnetic_order": "none"}, "notes_on_the_results": {"notes": ["Relaxing moves Ga atoms by up to 1.5 Å, so the values are of a face that has rearranged, and may no longer end as it was cut.", "The face has states of its own at the Fermi level. Moments or a larger reconstruction could open a gap and lower the energy.", "The band edges in HSE06 rest on its gap for the crystal, of 0.17 eV. In our tests on eight semiconductors of Ru or Ir, HSE06's gaps were 0.3 eV wider than measured on average, and r²SCAN's were the nearer in six.", "HSE06 was run on a mesh that is coarse for a slab with no gap, so its band edges are less sure.", "The values leave out spin–orbit coupling, which takes the crystal's gap from 0.19 to 0.00 eV, and can move both band edges. If it inverts the bands, the real face may have states that cross the gap.", "Another cut of this face gives 0.83 J/m².", "The remaining notes are on the crystal's structure and ground state.", "Another structure of this formula, one built by analogy with a form of IrIn₃, in space group Pnma, lies 23 meV per atom below the crystal.", "Spin–orbit coupling takes the ground state's density of states at the Fermi level from 0.00 to 0.03 per eV per atom."]}, "run_times": {"this_property": ["The learned potential PET-OMat, first guess at the structure, which DFT may not use (16 atoms): 9 s on 4 vCPUs (AMD EPYC).", "The learned potential PET-OMat, screening and relaxations of candidate slabs, 3 runs (at most 128 atoms): from 73 s (1 face) to 15 min (13 faces) on 16 vCPUs, summing to 18 min.", "r²SCAN relaxation in a fixed cell, 14 runs (cell with vacuum): from 35 s (32 atoms, 16 k-points, 7 steps) to 3.1 min (64 atoms, 8 k-points, 16 steps) on 16 vCPUs, summing to 28 min.", "r²SCAN single point, 23 runs: from 14 s (16 atoms, 810 k-points) to 2.8 min (80 atoms, 36 k-points, cell with vacuum) on 16 vCPUs, summing to 25 min.", "r²SCAN single point, 3 runs (16 atoms): from 20 s (150 k-points) to 43 s (144 k-points) on 4 vCPUs (AMD EPYC), summing to 89 s.", "HSE06 single point with band energies, 3 runs (16 atoms, 54 k-points): from 42 s to 44 s (both of those: bands at 3 k-points) on 16 vCPUs (AMD EPYC), summing to 2.2 min.", "r²SCAN single point with band energies, 2 runs (16 atoms, bands at 1 k-point): 12 s (54 k-points) and 14 s (5×5×5 k-mesh) on 4 vCPUs (AMD EPYC).", "r²SCAN single point with band energies, 3 runs (cell with vacuum): from 2.5 min (48 atoms, 81 k-points, bands at 13 k-points) to 3.7 min (96 atoms, 15 k-points, bands at 14 k-points) on 16 vCPUs (AMD EPYC), summing to 9.9 min.", "HSE06 single point, 5 runs (cell with vacuum): from 2.7 min (32 atoms, 16 k-points) to 8.0 min (64 atoms, 6 k-points) on 16 vCPUs (AMD EPYC), summing to 24 min.", "Together these used 29 vCPU-hours.", "These runs were for 5 cuts of its faces together."]}}